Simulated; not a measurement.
{"formula": "Y2Au2Sn", "space_group": "P4_2/mnm", "property": "Mössbauer parameters", "of": {"nucleus": "197Au"}, "method": {"name": "r²SCAN", "program": "dft", "known_error": "Those of linear gold(I) were 11 to 38% too small, and those of square-planar gold(III) up to 1.9 mm/s off, most of all where the measured one is near zero."}, "notes": ["Spin–orbit coupling is left out, which can move the gradients at and beside Au and Sn. In our tests it moved some heavy elements' by next to nothing, and Bi's in Bi₂Se₃ by over half.", "The line was fitted to shifts from −1.47 to +2.45 mm/s, so one outside that range may be further off."], "caution": "The crystal's structure or ground state is in some doubt; see the notes after the results.", "values": {"sites": {"Au": {"isomer_shift_mm_per_s": null, "quadrupole_splitting_mm_per_s": -1.12, "Vzz_1e21_V_per_m2": -10.5, "asymmetry": 0.15, "Vzz_axis": "at right angles to c (towards a neighbouring Au)"}}}, "structure": {"cell": {"a": 7.863, "c": 7.554}, "sites": [["Y", "4f", 0.1611, 0.1611, 0], ["Y", "4g", 0.3192, 0.6808, 0], ["Au", "8j", 0.3729, 0.3729, 0.2285], ["Sn", "4d", 0, 0.5, 0.25]], "relaxed_in": "r²SCAN", "starting_structure": "a calculated one from the Materials Project"}, "ground_state": {"method": "r²SCAN", "program": "dft", "energy_above_hull_meV_per_atom": 40, "magnetic_order": "none"}, "notes_on_the_results": {"notes": ["The parameters are for atoms at rest. Velocities are for the γ ray of 77.3 keV. The splitting has the sign of eQVzz, for the ground level's tabulated quadrupole moment Q of +547 mb (Stone, IAEA, INDC(NDS)-0833, 2021).", "At Au the isomer shift comes out as +5.90 mm/s.", "By Löwdin's projections in the DFT code, Au's d orbitals hold 9.58 electrons, and dxy + dx²−y² − (dxz + dyz)/2 − dz² is +0.01, with z along the axis of Vzz. These counts move charge from anions to cations, so they compare only between sites with like neighbours, and to about 0.03 electron. A positive imbalance makes Vzz more positive, but uneven p orbitals, which aren't counted, often outweigh it.", "The isomer shift is against a source in Pt, from the density at the nucleus by a straight line that is fitted to the measured shifts of 12 sites. It misses those by nearly a fifth of their range, so the shift isn't given as a value.", "The remaining notes are on the crystal's structure and ground state.", "Learned potentials relaxed some other structures of this formula and put them higher, and DFT didn't calculate them, so one may still be lower."]}, "run_times": {"this_property": ["r²SCAN single point with electric field gradients (20 atoms, 384 k-points): 2.1 min on 4 vCPUs (Intel Xeon).", "r²SCAN single point with electric field gradients on a coarser k-mesh as a check (20 atoms, 200 k-points): 2.2 min on 4 vCPUs (Intel Xeon).", "r²SCAN single point (20 atoms, 200 k-points): 32 s on 16 vCPUs (AMD EPYC).", "Together these used 26 vCPU-minutes."]}}